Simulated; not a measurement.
{"formula": "Sr2Cu2ZnO2S2", "space_group": "I4/mmm", "property": "infrared spectrum", "method": {"name": "r²SCAN, from the harmonic vibrations at Γ and the Born charges", "program": "dft", "known_error": "In our tests of r²SCAN on 200 measured infrared and Raman lines of 41 crystals, half of the frequencies were within 1.6% and nine in ten within 7%, soft ones worst, but no intensity was compared with a measurement."}, "notes": ["By symmetry, the optical modes are 2A1g + B1g + 3Eg, seen in Raman spectra alone; 4A2u + 5Eu, seen in infrared spectra alone; and B2u, seen in neither.", "The lines are at their harmonic, transverse frequencies. Stability away from Γ wasn't calculated. Intensities are areas, averaged over directions and for a mole of the formula as it's written. A relative one has the largest as 100, and is null where symmetry forbids the line. Brackets give the direction of the field that is absorbed. Only the main shares of the kinetic energy are given. A line with no motion named may still stretch bonds.", "The remaining notes are on the crystal's structure and ground state.", "r²SCAN puts Cu's and Ag's filled d levels too high, so such a compound's gap is typically 0.6 to 1.1 eV too narrow, and can close."], "values": {"infrared_active_lines": 9, "strongest_line_cm-1": 301, "its_intensity_km_per_mol": 1357, "total_intensity_km_per_mol": 4086, "highest_polar_longitudinal_frequency_cm-1": 566, "lines": [{"frequency_cm-1": 60, "symmetry": "Eg", "relative_intensity": null, "raman_active": true, "kinetic_energy": "Cu 86%"}, {"frequency_cm-1": 67, "symmetry": "Eu (⊥ c)", "relative_intensity": 0, "raman_active": false, "kinetic_energy": "Cu 66%, Sr 19%"}, {"frequency_cm-1": 76, "symmetry": "A2u (∥ c)", "relative_intensity": 12, "raman_active": false, "kinetic_energy": "Zn 64%, S 18%, Cu 17%"}, {"frequency_cm-1": 94, "symmetry": "B1g", "relative_intensity": null, "raman_active": true, "kinetic_energy": "Cu 100%"}, {"frequency_cm-1": 108, "symmetry": "Eg", "relative_intensity": null, "raman_active": true, "kinetic_energy": "Sr 96%"}, {"frequency_cm-1": 130, "symmetry": "A2u (∥ c)", "relative_intensity": 1, "raman_active": false, "kinetic_energy": "Cu 47%, Sr 35%"}, {"frequency_cm-1": 149, "symmetry": "A2u (∥ c)", "relative_intensity": 37, "raman_active": false, "kinetic_energy": "S 56%, Sr 22%"}, {"frequency_cm-1": 158, "symmetry": "Eu (⊥ c)", "relative_intensity": 45, "raman_active": false, "kinetic_energy": "S 84%"}, {"frequency_cm-1": 171, "symmetry": "Eu (⊥ c)", "relative_intensity": 20, "raman_active": false, "kinetic_energy": "Zn 49%, Sr 40%"}, {"frequency_cm-1": 173, "symmetry": "B2u", "relative_intensity": null, "raman_active": false, "kinetic_energy": "O 100%"}, {"frequency_cm-1": 196, "symmetry": "A1g", "relative_intensity": null, "raman_active": true, "kinetic_energy": "Sr 92%"}, {"frequency_cm-1": 229, "symmetry": "Eg", "relative_intensity": null, "raman_active": true, "kinetic_energy": "S 86%"}, {"frequency_cm-1": 277, "symmetry": "A1g", "relative_intensity": null, "raman_active": true, "kinetic_energy": "S 92%"}, {"frequency_cm-1": 301, "symmetry": "Eu (⊥ c)", "relative_intensity": 100, "raman_active": false, "kinetic_energy": "O 86%"}, {"frequency_cm-1": 352, "symmetry": "A2u (∥ c)", "relative_intensity": 50, "raman_active": false, "kinetic_energy": "O 85%"}, {"frequency_cm-1": 548, "symmetry": "Eu (⊥ c)", "relative_intensity": 35, "raman_active": false, "kinetic_energy": "O 93%", "motion": "stretches Zn–O"}]}, "structure": {"cell": {"a": 3.99, "c": 17.769}, "sites": [["Sr", "4e", 0, 0, 0.4081], ["Cu", "4d", 0, 0.5, 0.25], ["Zn", "2a", 0, 0, 0], ["O", "4c", 0, 0.5, 0], ["S", "4e", 0, 0, 0.1737]], "relaxed_in": "r²SCAN", "starting_structure": "a calculated one from the Materials Project"}, "ground_state": {"method": "r²SCAN", "program": "dft", "energy_above_hull_meV_per_atom": 76, "magnetic_order": "none"}, "notes_on_the_results": {"notes": ["The Born charges, as means over directions and each element's atoms, are 2.71 for Sr, 0.81 for Cu, 2.35 for Zn, −2.59 for O and −2.11 for S."]}, "run_times": {"this_property": ["r²SCAN DFPT Γ-point phonons, permittivity and Born charges with their ground state (9 atoms, 100 k-points, further k-points of its own for the field's response): 16 s on 16 vCPUs (AMD EPYC)."]}}